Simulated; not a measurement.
{"material": "CoSi₂ on GaSb(110)", "family": "semiconductors under one contact", "design": {"semiconductor": "GaSb", "face": "(110)", "contact": "CoSi2"}, "name": "CoSi₂ on GaSb(110)", "semiconductor": "GaSb", "semiconductor_face": "(110)", "contact": "CoSi2", "contact_structure": "fluorite type", "contact_space_group": "Fm-3m", "spin": "none, so any magnetic order is left out", "terminating_element": null, "segregated_element": null, "method": "Periodic cells of alternating semiconductor and contact, each with two interfaces and its own orientation of the contact, which takes the strain. The learned potential PET-MAD chose each cell's endings and arrangement. Our DFT code then relaxed all but the semiconductor's middle in r²SCAN (PAW, 480 eV). A barrier joins r²SCAN's Fermi level to the bulk's HSE06 band edges through the electrostatic potential in that middle, with spin–orbit coupling in the valence edge. It and the interface energy are means of the cell's two interfaces. The interface energy is against the bulk semiconductor and the strained contact, whose strain energy is the learned potential's, at the chemical potentials given, which are in the middle of any range that is left free, and against the pure element for any added atoms. That with no reservoir has each cell at the potentials that favour it least, of those that the two crystals allow. A relaxation has settled once its forces are under 0.12 eV/Å and the next step promises under 0.03 eV, or once they are under 0.35 eV/Å and two steps have gained under 0.03 eV.", "check_against_measurements": {"summary": "The calculated electron barriers were compared with 84 published values, for cleanly laid metals and a few silicides on 16 semiconductors, and their difference between two semiconductors under one contact was 0.42 eV off (root mean square), or 0.38 eV without two partly finished cases. Diamond, SiC, GaN and ZnO were then set aside, as their barriers had been 0.6 to 1.2 eV off in separate checks of changing the contact, and on the other eleven it was 0.30 eV off, against 0.58 eV for predicting none, with barriers that were 0.16 eV too low on average, and nearly 0.4 eV on ZnS, ZnTe and CdTe. The difference between two contacts on one III–V crystal was worse than predicting none, and so was that between two nitrides or other such compounds on Si or Ge. On Ge, counting a later comparison, six of the seven contacts that were calculated under 0.35 eV measure 0.49 to 0.60. The ordered alloys, InAs, GaSb, AlSb, AlP, BP, BAs, BeTe, CdSe, the polar faces of CdS, compound contacts on any of these but Si and Ge, hole barriers, interface energies and the effect of changing the face are unchecked.", "properties": {"electron barrier": {"bar": "missed, with an error in a change of 0.42 eV, against a bar of 0.40 and 1.50 for predicting no change, once two partly finished cases are counted", "least_change_taken_as_resolved": "0.45 eV"}}, "failed": {"a barrier's change between two contacts on one III–V crystal": "an error in a change of 0.22 eV, against a bar of 0.40 and 0.17 for predicting no change", "a barrier's change between two nitrides or other such compounds on Si or Ge": "an error in a change of 0.36 eV, against a bar of 0.40 and 0.26 for predicting no change"}}, "notes": ["every interface is clean and at 0 K; the search lets the outer 3 to 4 Å of each crystal mix, which for a reactive metal can take up most or all of the contact, as that may be only 11 Å thick", "the search is short and can miss the lowest arrangement, and the barriers have no image lowering or band bending", "the k-mesh is shifted to leave out the zone's centre, so states at a band's very edge aren't sampled; a negative barrier means that the Fermi level lies in the band, and its size is rough", "VASP supplied the band edges' small steps from the k-mesh to the true extrema, and the spin–orbit shift"], "electron_barrier_eV": 0.36, "hole_barrier_eV": 0.17, "hse06_band_gap_eV": 0.54, "interface_energy_J_per_m2": 1.36, "interface_energy_with_no_reservoir_J_per_m2": 1.67, "values_are": "means over the cells", "cells_without_a_result": 0, "barrier_standard_error_eV": 0.1, "barrier_standard_error_is": "from the 0.14 eV by which such a contact's cells usually scatter", "chemical_potentials_against_the_elements_eV": {"Ga": -0.23, "Sb": -0.23, "Co": -0.62, "Si": -0.31}, "cells": [{"contact_face": "(110)", "contact_strains_percent": [-0.1, -0.1], "area_angstrom2": 79.8, "formula": "Co30Ga36Sb36Si56", "electron_barrier_eV": 0.4, "hole_barrier_eV": 0.13, "interface_energy_J_per_m2": 1.38, "k_mesh": [4, 4, 1], "largest_force_eV_per_angstrom": 0.074, "relaxation_settled": true, "thickest_mixed_layer_angstrom": 0.0, "contact_atoms": 86, "contact_atoms_over_3.6_angstrom_from_the_semiconductors": 60, "structure_from_the_learned_potential": {"lattice_angstrom": [[4.336, 6.132, 0.0], [-8.672, 6.132, 0.0], [1.962, -5.796, 39.694]], "species": ["Si", "Si", "Co", "Si", "Si", "Co", "Co", "Co", "Si", "Si", "Si", "Si", "Si", "Co", "Si", "Si", "Si", "Si", "Si", "Co", "Si", "Si", "Co", "Co", "Co", "Ga", "Ga", "Sb", "Ga", "Sb", "Sb", "Sb", "Sb", "Ga", "Ga", "Sb", "Ga", "Ga", "Sb", "Ga", "Ga", "Sb", "Sb", "Sb", "Sb", "Sb", "Ga", "Ga", "Ga", "Sb", "Sb", "Sb", "Ga", "Ga", "Ga", "Sb", "Sb", "Sb", "Ga", "Ga", "Ga", "Sb", "Sb", "Sb", "Ga", "Ga", "Ga", "Sb", "Sb", "Sb", "Ga", "Ga", "Ga", "Sb", "Sb", "Sb", "Ga", "Ga", "Ga", "Sb", "Ga", "Sb", "Ga", "Ga", "Sb", "Ga", "Sb", "Ga", "Sb", "Ga", "Sb", "Sb", "Sb", "Sb", "Ga", "Ga", "Ga", "Co", "Co", "Co", "Si", "Si", "Si", "Co", "Co", "Si", "Si", "Si", "Si", "Si", "Si", "Si", "Si", "Co", "Co", "Co", "Si", "Si", "Si", "Co", "Si", "Si", "Co", "Co", "Co", "Co", "Si", "Si", "Si", "Si", "Si", "Si", "Si", "Si", "Co", "Co", "Co", "Co", "Si", "Si", "Si", "Si", "Si", "Si", "Si", "Si", "Co", "Co", "Co", "Co", "Si", "Si", "Si", "Si", "Si", "Si", "Si", "Si"], "cartesian_positions_angstrom": [[-4.466, 4.609, -16.189], [-2.177, 2.996, -16.175], [-4.401, 11.467, -16.11], [-2.227, 7.656, -16.107], [-0.085, 6.083, -16.113], [-2.25, 5.321, -16.093], [-6.584, 8.403, -16.061], [-0.07, 8.424, -16.074], [2.082, 4.564, -16.081], [-4.383, 9.183, -16.063], [-6.572, 6.098, -16.054], [-0.084, 1.508, -16.054], [-3.366, 6.177, -14.343], [-3.33, 3.812, -14.33], [1.033, 7.553, -14.311], [-5.432, 7.661, -14.297], [3.154, 6.059, -14.296], [0.957, 3.027, -14.23], [-3.311, 10.733, -14.221], [0.937, 5.326, -14.214], [-1.196, 9.22, -14.2], [-1.11, 4.532, -14.214], [-5.419, 5.323, -14.2], [-3.247, 8.404, -14.188], [-1.24, 2.283, -14.189], [0.085, 6.155, -12.114], [-4.326, 12.125, -12.028], [-2.274, 7.536, -11.959], [-4.49, 5.78, -11.954], [-6.541, 7.608, -11.87], [-2.008, 1.679, -11.782], [0.043, 4.734, -9.806], [-4.317, 10.683, -9.799], [-2.2, 9.103, -9.77], [2.139, 3.133, -9.764], [-4.362, 4.484, -9.676], [-2.076, 3.195, -9.657], [-4.321, 12.245, -7.62], [-6.519, 7.684, -7.613], [-4.37, 6.131, -7.586], [0.029, 6.164, -7.582], [-2.128, 1.548, -7.579], [-2.181, 7.628, -7.575], [-4.336, 4.599, -5.42], [-4.336, 10.731, -5.42], [0.0, 4.599, -5.42], [-2.168, 9.198, -5.42], [-6.504, 9.198, -5.42], [-2.168, 3.066, -5.42], [-2.168, 7.665, -3.252], [-6.504, 7.665, -3.252], [-2.168, 1.533, -3.252], [-4.336, 6.132, -3.252], [-4.336, 12.264, -3.252], [0.0, 6.132, -3.252], [-4.336, 4.599, -1.084], [-4.336, 10.731, -1.084], [0.0, 4.599, -1.084], [-2.168, 9.198, -1.084], [-6.504, 9.198, -1.084], [-2.168, 3.066, -1.084], [-2.168, 7.665, 1.084], [-6.504, 7.665, 1.084], [-2.168, 1.533, 1.084], [-4.336, 6.132, 1.084], [4.336, 6.132, 1.084], [0.0, 6.132, 1.084], [-4.336, 4.599, 3.252], [-4.336, 10.731, 3.252], [0.0, 4.599, 3.252], [-2.168, 9.198, 3.252], [-6.504, 9.198, 3.252], [-2.168, 3.066, 3.252], [-2.168, 7.665, 5.42], [-6.504, 7.665, 5.42], [-2.168, 1.533, 5.42], [-4.336, 6.132, 5.42], [4.336, 6.132, 5.42], [0.0, 6.132, 5.42], [0.029, 4.597, 7.549], [-2.208, 9.216, 7.584], [-4.345, 4.562, 7.581], [-6.511, 9.171, 7.61], [-2.139, 3.062, 7.613], [-4.372, 10.742, 7.619], [0.113, 6.273, 9.57], [-2.182, 7.535, 9.649], [-4.412, 6.089, 9.738], [-6.542, 7.635, 9.801], [4.317, 6.113, 9.826], [-2.116, 1.666, 9.874], [0.124, 4.844, 11.744], [-4.307, 10.375, 11.912], [-4.56, 4.63, 11.966], [2.032, 2.976, 12.006], [-2.049, 8.619, 12.017], [-2.165, 3.312, 12.082], [-3.49, 8.74, 14.071], [0.728, 5.642, 14.126], [-5.611, 5.648, 14.138], [-3.575, 6.48, 14.167], [0.852, 7.904, 14.194], [-5.715, 7.959, 14.197], [-1.432, 2.568, 14.227], [-1.393, 7.24, 14.226], [-3.475, 11.098, 14.246], [2.888, 6.433, 14.258], [-1.343, 4.813, 14.28], [0.765, 3.302, 14.296], [-1.426, 9.593, 14.368], [-4.608, 9.496, 15.997], [1.872, 4.895, 16.031], [-6.745, 6.441, 16.044], [-2.442, 5.715, 16.029], [-4.61, 11.789, 16.031], [-0.301, 8.712, 16.054], [-0.292, 1.822, 16.087], [-2.465, 3.36, 16.093], [-4.591, 4.922, 16.084], [-6.764, 8.724, 16.086], [-0.215, 6.389, 16.118], [-2.525, 8.011, 16.127], [-5.694, 5.661, 17.934], [-1.376, 2.61, 17.955], [-3.556, 8.756, 17.936], [0.819, 5.651, 17.948], [-3.533, 11.049, 17.953], [0.803, 7.966, 17.963], [-5.707, 7.967, 17.98], [-1.367, 4.904, 17.943], [0.808, 3.353, 17.966], [-3.538, 6.441, 17.955], [2.986, 6.43, 17.948], [-1.364, 9.503, 17.962], [-0.284, 8.736, 19.825], [-4.617, 11.805, 19.838], [-2.453, 5.672, 19.802], [-6.789, 8.734, 19.861], [-2.448, 7.971, 19.814], [1.891, 4.903, 19.839], [-4.619, 4.905, 19.837], [-0.286, 1.843, 19.834], [-6.78, 6.433, 19.822], [-2.449, 3.37, 19.847], [-4.621, 9.505, 19.834], [-0.285, 6.439, 19.818], [0.784, 5.691, 21.702], [-3.517, 8.721, 21.7], [-1.365, 2.603, 21.734], [-5.704, 5.673, 21.718], [-1.373, 4.909, 21.692], [-5.701, 7.964, 21.717], [0.798, 7.988, 21.72], [-3.525, 11.037, 21.698], [-1.352, 9.5, 21.717], [2.974, 6.446, 21.701], [-3.528, 6.424, 21.701], [0.795, 3.375, 21.708]]}, "structure_relaxed_in_r2scan": {"lattice_angstrom": [[4.336, 6.132, 0.0], [-8.672, 6.132, 0.0], [1.966, -5.816, 39.666]], "species": ["Si", "Si", "Co", "Si", "Si", "Co", "Co", "Co", "Si", "Si", "Si", "Si", "Si", "Co", "Si", "Si", "Si", "Si", "Si", "Co", "Si", "Si", "Co", "Co", "Co", "Ga", "Ga", "Sb", "Ga", "Sb", "Sb", "Sb", "Sb", "Ga", "Ga", "Sb", "Ga", "Ga", "Sb", "Ga", "Ga", "Sb", "Sb", "Sb", "Sb", "Sb", "Ga", "Ga", "Ga", "Sb", "Sb", "Sb", "Ga", "Ga", "Ga", "Sb", "Sb", "Sb", "Ga", "Ga", "Ga", "Sb", "Sb", "Sb", "Ga", "Ga", "Ga", "Sb", "Sb", "Sb", "Ga", "Ga", "Ga", "Sb", "Sb", "Sb", "Ga", "Ga", "Ga", "Sb", "Ga", "Sb", "Ga", "Ga", "Sb", "Ga", "Sb", "Ga", "Sb", "Ga", "Sb", "Sb", "Sb", "Sb", "Ga", "Ga", "Ga", "Co", "Co", "Co", "Si", "Si", "Si", "Co", "Co", "Si", "Si", "Si", "Si", "Si", "Si", "Si", "Si", "Co", "Co", "Co", "Si", "Si", "Si", "Co", "Si", "Si", "Co", "Co", "Co", "Co", "Si", "Si", "Si", "Si", "Si", "Si", "Si", "Si", "Co", "Co", "Co", "Co", "Si", "Si", "Si", "Si", "Si", "Si", "Si", "Si", "Co", "Co", "Co", "Co", "Si", "Si", "Si", "Si", "Si", "Si", "Si", "Si"], "cartesian_positions_angstrom": [[-4.466, 4.621, -16.152], [-2.199, 3.015, -16.152], [-4.41, 11.479, -16.119], [-2.231, 7.665, -16.103], [-0.09, 6.1, -16.112], [-2.264, 5.336, -16.01], [-6.581, 8.417, -16.08], [-0.068, 8.438, -16.005], [2.071, 4.584, -16.103], [-4.386, 9.194, -16.075], [-6.585, 6.113, -16.048], [-0.094, 1.52, -16.064], [-3.398, 6.198, -14.297], [-3.338, 3.828, -14.246], [1.062, 7.552, -14.291], [-5.432, 7.699, -14.312], [3.135, 6.056, -14.319], [0.949, 3.03, -14.269], [-3.322, 10.748, -14.246], [0.943, 5.328, -14.221], [-1.213, 9.259, -14.18], [-1.099, 4.519, -14.194], [-5.435, 5.35, -14.165], [-3.254, 8.425, -14.201], [-1.238, 2.285, -14.18], [0.086, 6.142, -12.12], [-4.337, 12.096, -12.064], [-2.259, 7.544, -11.958], [-4.422, 5.762, -11.9], [-6.521, 7.568, -11.9], [-2.019, 1.678, -11.753], [0.058, 4.728, -9.811], [-4.318, 10.69, -9.789], [-2.218, 9.096, -9.751], [2.157, 3.105, -9.77], [-4.372, 4.465, -9.645], [-2.074, 3.21, -9.637], [-4.319, 12.24, -7.614], [-6.517, 7.683, -7.612], [-4.374, 6.133, -7.58], [0.039, 6.157, -7.584], [-2.119, 1.548, -7.578], [-2.178, 7.62, -7.572], [-4.336, 4.599, -5.42], [-4.336, 10.731, -5.42], [0.0, 4.599, -5.42], [-2.168, 9.198, -5.42], [-6.504, 9.198, -5.42], [-2.168, 3.066, -5.42], [-2.168, 7.665, -3.252], [-6.504, 7.665, -3.252], [-2.168, 1.533, -3.252], [-4.336, 6.132, -3.252], [-4.336, 12.264, -3.252], [0.0, 6.132, -3.252], [-4.336, 4.599, -1.084], [-4.336, 10.731, -1.084], [0.0, 4.599, -1.084], [-2.168, 9.198, -1.084], [-6.504, 9.198, -1.084], [-2.168, 3.066, -1.084], [-2.168, 7.665, 1.084], [-6.504, 7.665, 1.084], [-2.168, 1.533, 1.084], [-4.336, 6.132, 1.084], [4.336, 6.132, 1.084], [0.0, 6.132, 1.084], [-4.336, 4.599, 3.252], [-4.336, 10.731, 3.252], [0.0, 4.599, 3.252], [-2.168, 9.198, 3.252], [-6.504, 9.198, 3.252], [-2.168, 3.066, 3.252], [-2.168, 7.665, 5.42], [-6.504, 7.665, 5.42], [-2.168, 1.533, 5.42], [-4.336, 6.132, 5.42], [4.336, 6.132, 5.42], [0.0, 6.132, 5.42], [0.043, 4.608, 7.556], [-2.205, 9.213, 7.584], [-4.333, 4.554, 7.577], [-6.51, 9.169, 7.602], [-2.117, 3.061, 7.612], [-4.368, 10.737, 7.612], [0.12, 6.289, 9.579], [-2.187, 7.544, 9.653], [-4.409, 6.083, 9.72], [-6.534, 7.625, 9.776], [4.332, 6.096, 9.815], [-2.094, 1.667, 9.876], [0.115, 4.824, 11.732], [-4.334, 10.395, 11.904], [-4.547, 4.626, 11.962], [2.022, 2.939, 12.01], [-2.052, 8.586, 12.036], [-2.171, 3.291, 12.087], [-3.506, 8.769, 14.082], [0.731, 5.638, 14.137], [-5.607, 5.663, 14.156], [-3.571, 6.514, 14.116], [0.864, 7.882, 14.199], [-5.72, 7.974, 14.209], [-1.426, 2.573, 14.236], [-1.401, 7.259, 14.16], [-3.48, 11.131, 14.248], [2.91, 6.419, 14.264], [-1.317, 4.816, 14.274], [0.753, 3.3, 14.318], [-1.448, 9.606, 14.357], [-4.614, 9.504, 16.008], [1.87, 4.901, 16.054], [-6.747, 6.443, 16.046], [-2.446, 5.711, 15.98], [-4.61, 11.802, 16.056], [-0.302, 8.713, 16.013], [-0.297, 1.833, 16.107], [-2.466, 3.362, 16.108], [-4.595, 4.924, 16.091], [-6.772, 8.724, 16.091], [-0.235, 6.4, 16.114], [-2.523, 8.012, 16.095], [-5.691, 5.671, 17.926], [-1.383, 2.616, 17.964], [-3.546, 8.756, 17.928], [0.81, 5.665, 17.958], [-3.54, 11.054, 17.96], [0.808, 7.964, 17.942], [-5.709, 7.976, 17.981], [-1.362, 4.9, 17.919], [0.808, 3.36, 17.97], [-3.55, 6.458, 17.927], [2.979, 6.431, 17.959], [-1.38, 9.52, 17.94], [-0.287, 8.745, 19.789], [-4.617, 11.805, 19.864], [-2.458, 5.675, 19.764], [-6.788, 8.744, 19.88], [-2.454, 7.975, 19.815], [1.89, 4.908, 19.822], [-4.623, 4.91, 19.83], [-0.277, 1.837, 19.818], [-6.787, 6.44, 19.8], [-2.456, 3.374, 19.856], [-4.619, 9.505, 19.812], [-0.292, 6.444, 19.826], [0.793, 5.686, 21.699], [-3.525, 8.728, 21.686], [-1.349, 2.6, 21.72], [-5.722, 5.68, 21.699], [-1.375, 4.91, 21.659], [-5.697, 7.96, 21.725], [0.799, 7.986, 21.681], [-3.531, 11.032, 21.718], [-1.362, 9.5, 21.689], [2.964, 6.45, 21.721], [-3.532, 6.424, 21.671], [0.791, 3.381, 21.726]]}}, {"contact_face": "(100)", "contact_strains_percent": [-0.1, -5.8], "area_angstrom2": 79.8, "formula": "Co32Ga40Sb39Si49", "electron_barrier_eV": 0.33, "hole_barrier_eV": 0.21, "interface_energy_J_per_m2": 1.34, "rough_electron_barriers_at_the_semiconductors_upper_and_lower_faces_from_the_field_in_its_middle_eV": [0.24, 0.41], "k_mesh": [4, 4, 1], "largest_force_eV_per_angstrom": 0.1, "relaxation_settled": true, "thickest_mixed_layer_angstrom": 0.0, "contact_atoms": 81, "contact_atoms_over_3.6_angstrom_from_the_semiconductors": 45, "structure_from_the_learned_potential": {"lattice_angstrom": [[4.336, 6.132, 0.0], [-8.672, 6.132, 0.0], [3.704, -1.361, 40.679]], "species": ["Co", "Co", "Co", "Co", "Co", "Co", "Si", "Si", "Si", "Si", "Si", "Si", "Si", "Si", "Si", "Si", "Si", "Si", "Co", "Co", "Co", "Co", "Co", "Co", "Co", "Co", "Ga", "Sb", "Ga", "Ga", "Sb", "Sb", "Sb", "Sb", "Ga", "Ga", "Sb", "Ga", "Sb", "Ga", "Ga", "Sb", "Ga", "Sb", "Sb", "Sb", "Sb", "Ga", "Ga", "Ga", "Sb", "Sb", "Sb", "Ga", "Ga", "Ga", "Sb", "Sb", "Sb", "Ga", "Ga", "Ga", "Sb", "Sb", "Sb", "Ga", "Ga", "Ga", "Sb", "Sb", "Sb", "Ga", "Ga", "Ga", "Sb", "Sb", "Sb", "Ga", "Ga", "Ga", "Ga", "Sb", "Ga", "Sb", "Ga", "Sb", "Sb", "Ga", "Sb", "Ga", "Ga", "Sb", "Ga", "Sb", "Ga", "Sb", "Sb", "Ga", "Sb", "Sb", "Ga", "Ga", "Ga", "Ga", "Sb", "Si", "Co", "Co", "Co", "Co", "Co", "Co", "Si", "Si", "Si", "Si", "Si", "Si", "Si", "Si", "Si", "Si", "Si", "Si", "Co", "Co", "Co", "Co", "Co", "Co", "Si", "Si", "Si", "Si", "Si", "Si", "Si", "Si", "Si", "Si", "Si", "Si", "Co", "Co", "Co", "Co", "Co", "Co", "Si", "Si", "Si", "Si", "Si", "Si", "Si", "Si", "Si", "Si", "Si", "Si"], "cartesian_positions_angstrom": [[-2.477, 8.54, -16.55], [-4.621, 5.451, -16.572], [-1.514, 3.28, -16.426], [-4.83, 10.208, -16.221], [0.651, 6.331, -16.419], [-7.021, 7.155, -16.23], [-3.371, 6.868, -15.321], [-1.19, 9.925, -15.318], [1.679, 7.916, -15.164], [-0.457, 4.823, -15.108], [-0.93, 7.44, -15.182], [-6.024, 8.751, -14.819], [-3.093, 4.388, -15.164], [-3.575, 9.288, -14.608], [-3.867, 11.808, -14.767], [-5.729, 6.215, -14.658], [0.038, 2.158, -14.968], [2.228, 5.191, -14.932], [0.593, 6.402, -13.818], [-1.635, 3.337, -13.804], [3.161, 6.847, -13.756], [1.028, 3.728, -13.719], [-2.197, 10.619, -13.477], [0.089, 8.979, -13.734], [-4.397, 7.54, -13.448], [-2.049, 5.992, -13.732], [-4.076, 5.095, -12.596], [-2.086, 8.213, -12.307], [-8.201, 6.132, -12.163], [-0.49, 4.914, -12.236], [-6.451, 8.249, -12.062], [1.765, 7.9, -12.012], [-4.299, 4.674, -9.85], [-4.242, 10.859, -9.844], [-2.109, 9.256, -9.78], [-6.436, 9.36, -9.672], [-0.085, 4.492, -9.667], [-2.283, 2.992, -9.603], [-2.182, 7.699, -7.621], [-4.32, 6.135, -7.615], [-8.619, 6.144, -7.602], [-6.46, 7.697, -7.597], [-0.067, 6.128, -7.581], [2.146, 7.57, -7.517], [-4.336, 4.599, -5.42], [-4.336, 10.731, -5.42], [0.0, 4.599, -5.42], [-2.168, 9.198, -5.42], [-6.504, 9.198, -5.42], [-2.168, 3.066, -5.42], [-2.168, 7.665, -3.252], [-6.504, 7.665, -3.252], [-2.168, 1.533, -3.252], [-4.336, 6.132, -3.252], [-4.336, 12.264, -3.252], [0.0, 6.132, -3.252], [-4.336, 4.599, -1.084], [-4.336, 10.731, -1.084], [0.0, 4.599, -1.084], [-2.168, 9.198, -1.084], [-6.504, 9.198, -1.084], [-2.168, 3.066, -1.084], [-2.168, 7.665, 1.084], [-6.504, 7.665, 1.084], [-2.168, 1.533, 1.084], [-4.336, 6.132, 1.084], [4.336, 6.132, 1.084], [0.0, 6.132, 1.084], [-4.336, 4.599, 3.252], [-4.336, 10.731, 3.252], [0.0, 4.599, 3.252], [-2.168, 9.198, 3.252], [-6.504, 9.198, 3.252], [-2.168, 3.066, 3.252], [-2.168, 7.665, 5.42], [-6.504, 7.665, 5.42], [-2.168, 1.533, 5.42], [-4.336, 6.132, 5.42], [4.336, 6.132, 5.42], [0.0, 6.132, 5.42], [-2.154, 3.087, 7.571], [-4.348, 4.586, 7.582], [-2.181, 9.193, 7.578], [0.009, 4.623, 7.61], [-6.519, 9.186, 7.609], [-4.349, 10.72, 7.602], [-2.13, 1.574, 9.748], [-4.369, 6.122, 9.745], [-2.203, 7.635, 9.723], [0.032, 6.198, 9.766], [-4.343, 12.263, 9.767], [-6.523, 7.649, 9.805], [-2.073, 3.215, 11.821], [-4.353, 4.543, 11.87], [-2.226, 9.18, 11.864], [0.076, 4.734, 11.966], [-4.495, 10.752, 11.98], [-6.601, 9.118, 12.009], [-2.757, 7.571, 14.087], [-1.9, 2.119, 14.243], [0.551, 5.55, 14.522], [-4.74, 4.824, 14.5], [3.326, 5.577, 14.707], [-3.085, 10.365, 14.352], [-6.67, 8.202, 14.585], [-0.145, 8.114, 14.818], [-6.492, 5.848, 15.758], [-0.164, 1.377, 16.027], [-4.357, 8.82, 15.766], [-1.193, 6.541, 15.969], [-3.33, 3.513, 15.97], [1.895, 4.258, 16.055], [2.918, 5.978, 17.365], [-3.054, 10.24, 16.979], [-0.105, 8.108, 17.287], [-2.271, 5.041, 17.318], [0.329, 5.461, 17.311], [-4.887, 4.644, 17.164], [-2.756, 7.677, 17.161], [-1.789, 2.456, 17.349], [0.754, 2.913, 17.515], [-5.198, 7.15, 17.027], [-5.42, 9.576, 17.618], [-7.588, 6.543, 17.606], [-1.731, 9.28, 18.535], [1.39, 7.054, 18.676], [-3.922, 6.221, 18.602], [-0.769, 3.994, 18.766], [-4.172, 11.013, 18.855], [-6.316, 7.92, 18.911], [0.314, 5.542, 20.052], [-5.333, 9.535, 20.252], [-2.645, 7.636, 19.801], [-1.868, 2.454, 20.052], [-7.51, 6.459, 20.254], [-4.824, 4.552, 19.808], [-2.321, 5.092, 19.952], [0.728, 2.94, 20.151], [-5.005, 6.992, 20.46], [-0.142, 8.149, 19.936], [2.883, 6.013, 20.11], [-2.844, 10.067, 20.413], [-0.377, 1.405, 21.5], [-5.934, 5.336, 21.69], [-3.486, 3.606, 21.331], [1.805, 4.49, 21.498], [-3.75, 8.42, 21.684], [-1.313, 6.685, 21.332], [0.704, 2.958, 22.828], [-4.917, 6.931, 23.063], [-2.236, 5.029, 22.564], [2.864, 6.025, 22.845], [-2.747, 9.992, 23.078], [-0.067, 8.097, 22.563], [-1.912, 2.495, 22.729], [-7.552, 6.492, 22.908], [-4.584, 4.39, 23.216], [0.259, 5.568, 22.727], [-5.377, 9.565, 22.909], [-2.412, 7.457, 23.211]]}, "structure_relaxed_in_r2scan": {"lattice_angstrom": [[4.336, 6.132, 0.0], [-8.672, 6.132, 0.0], [3.682, -1.349, 40.639]], "species": ["Co", "Co", "Co", "Co", "Co", "Co", "Si", "Si", "Si", "Si", "Si", "Si", "Si", "Si", "Si", "Si", "Si", "Si", "Co", "Co", "Co", "Co", "Co", "Co", "Co", "Co", "Ga", "Sb", "Ga", "Ga", "Sb", "Sb", "Sb", "Sb", "Ga", "Ga", "Sb", "Ga", "Sb", "Ga", "Ga", "Sb", "Ga", "Sb", "Sb", "Sb", "Sb", "Ga", "Ga", "Ga", "Sb", "Sb", "Sb", "Ga", "Ga", "Ga", "Sb", "Sb", "Sb", "Ga", "Ga", "Ga", "Sb", "Sb", "Sb", "Ga", "Ga", "Ga", "Sb", "Sb", "Sb", "Ga", "Ga", "Ga", "Sb", "Sb", "Sb", "Ga", "Ga", "Ga", "Ga", "Sb", "Ga", "Sb", "Ga", "Sb", "Sb", "Ga", "Sb", "Ga", "Ga", "Sb", "Ga", "Sb", "Ga", "Sb", "Sb", "Ga", "Sb", "Sb", "Ga", "Ga", "Ga", "Ga", "Sb", "Si", "Co", "Co", "Co", "Co", "Co", "Co", "Si", "Si", "Si", "Si", "Si", "Si", "Si", "Si", "Si", "Si", "Si", "Si", "Co", "Co", "Co", "Co", "Co", "Co", "Si", "Si", "Si", "Si", "Si", "Si", "Si", "Si", "Si", "Si", "Si", "Si", "Co", "Co", "Co", "Co", "Co", "Co", "Si", "Si", "Si", "Si", "Si", "Si", "Si", "Si", "Si", "Si", "Si", "Si"], "cartesian_positions_angstrom": [[-2.472, 8.553, -16.53], [-4.638, 5.461, -16.526], [-1.512, 3.274, -16.385], [-4.81, 10.203, -16.212], [0.652, 6.322, -16.387], [-6.996, 7.139, -16.185], [-3.372, 6.882, -15.31], [-1.189, 9.924, -15.301], [1.654, 7.928, -15.146], [-0.476, 4.824, -15.078], [-0.931, 7.43, -15.171], [-6.015, 8.765, -14.781], [-3.087, 4.392, -15.141], [-3.573, 9.299, -14.6], [-3.875, 11.814, -14.732], [-5.726, 6.218, -14.594], [0.034, 2.149, -14.933], [2.224, 5.185, -14.962], [0.585, 6.389, -13.801], [-1.632, 3.333, -13.767], [3.117, 6.826, -13.758], [1.04, 3.744, -13.702], [-2.186, 10.598, -13.446], [0.08, 8.98, -13.719], [-4.385, 7.567, -13.433], [-2.064, 5.99, -13.724], [-4.05, 5.111, -12.566], [-2.012, 8.142, -12.302], [-8.294, 6.244, -12.136], [-0.556, 4.916, -12.219], [-6.436, 8.174, -12.042], [1.756, 7.905, -11.991], [-4.294, 4.673, -9.841], [-4.238, 10.844, -9.88], [-2.088, 9.232, -9.787], [-6.449, 9.368, -9.676], [-0.092, 4.515, -9.669], [-2.282, 2.994, -9.579], [-2.186, 7.701, -7.612], [-4.329, 6.136, -7.611], [-8.611, 6.126, -7.618], [-6.465, 7.705, -7.605], [-0.069, 6.134, -7.572], [2.156, 7.56, -7.511], [-4.336, 4.599, -5.42], [-4.336, 10.731, -5.42], [0.0, 4.599, -5.42], [-2.168, 9.198, -5.42], [-6.504, 9.198, -5.42], [-2.168, 3.066, -5.42], [-2.168, 7.665, -3.252], [-6.504, 7.665, -3.252], [-2.168, 1.533, -3.252], [-4.336, 6.132, -3.252], [-4.336, 12.264, -3.252], [0.0, 6.132, -3.252], [-4.336, 4.599, -1.084], [-4.336, 10.731, -1.084], [0.0, 4.599, -1.084], [-2.168, 9.198, -1.084], [-6.504, 9.198, -1.084], [-2.168, 3.066, -1.084], [-2.168, 7.665, 1.084], [-6.504, 7.665, 1.084], [-2.168, 1.533, 1.084], [-4.336, 6.132, 1.084], [4.336, 6.132, 1.084], [0.0, 6.132, 1.084], [-4.336, 4.599, 3.252], [-4.336, 10.731, 3.252], [0.0, 4.599, 3.252], [-2.168, 9.198, 3.252], [-6.504, 9.198, 3.252], [-2.168, 3.066, 3.252], [-2.168, 7.665, 5.42], [-6.504, 7.665, 5.42], [-2.168, 1.533, 5.42], [-4.336, 6.132, 5.42], [4.336, 6.132, 5.42], [0.0, 6.132, 5.42], [-2.151, 3.088, 7.573], [-4.342, 4.596, 7.589], [-2.176, 9.196, 7.577], [0.013, 4.631, 7.613], [-6.52, 9.184, 7.613], [-4.345, 10.721, 7.6], [-2.126, 1.577, 9.744], [-4.361, 6.129, 9.75], [-2.188, 7.635, 9.716], [0.044, 6.193, 9.774], [-4.339, 12.268, 9.756], [-6.516, 7.652, 9.806], [-2.063, 3.21, 11.815], [-4.338, 4.55, 11.88], [-2.214, 9.185, 11.851], [0.076, 4.736, 11.976], [-4.493, 10.752, 11.973], [-6.602, 9.107, 12.014], [-2.744, 7.591, 14.082], [-1.869, 2.151, 14.254], [0.516, 5.52, 14.552], [-4.744, 4.785, 14.502], [3.243, 5.624, 14.668], [-3.135, 10.383, 14.376], [-6.664, 8.206, 14.61], [-0.104, 8.073, 14.828], [-6.466, 5.838, 15.762], [-0.151, 1.348, 16.009], [-4.351, 8.796, 15.774], [-1.176, 6.533, 15.971], [-3.331, 3.499, 15.97], [1.928, 4.253, 16.051], [2.926, 5.971, 17.364], [-3.042, 10.225, 16.97], [-0.109, 8.104, 17.292], [-2.272, 5.035, 17.294], [0.352, 5.454, 17.309], [-4.88, 4.635, 17.156], [-2.741, 7.662, 17.146], [-1.789, 2.436, 17.332], [0.757, 2.906, 17.493], [-5.186, 7.141, 17.044], [-5.418, 9.565, 17.615], [-7.58, 6.539, 17.597], [-1.746, 9.288, 18.525], [1.402, 7.042, 18.672], [-3.915, 6.211, 18.588], [-0.763, 3.981, 18.737], [-4.149, 10.993, 18.841], [-6.317, 7.916, 18.904], [0.299, 5.54, 20.037], [-5.33, 9.531, 20.248], [-2.65, 7.634, 19.773], [-1.882, 2.46, 20.036], [-7.507, 6.453, 20.249], [-4.829, 4.556, 19.778], [-2.317, 5.086, 19.926], [0.734, 2.932, 20.147], [-5.006, 6.992, 20.451], [-0.144, 8.147, 19.914], [2.898, 5.999, 20.108], [-2.846, 10.063, 20.417], [-0.381, 1.409, 21.48], [-5.921, 5.328, 21.683], [-3.508, 3.624, 21.306], [1.796, 4.489, 21.482], [-3.74, 8.408, 21.677], [-1.33, 6.693, 21.306], [0.676, 2.971, 22.825], [-4.925, 6.938, 23.073], [-2.246, 5.035, 22.542], [2.84, 6.038, 22.831], [-2.756, 9.995, 23.073], [-0.077, 8.105, 22.536], [-1.926, 2.508, 22.705], [-7.554, 6.49, 22.897], [-4.587, 4.4, 23.215], [0.244, 5.576, 22.712], [-5.384, 9.558, 22.9], [-2.417, 7.456, 23.211]]}}], "notes_on_the_results": {"notes": ["the search could add or remove atoms at the chemical potentials given, as if from a reservoir, and the interface energy includes what that gained; had the two crystals been their only source, with pure elements left over, the same cells would give 1.67 J/m², or less if those elements reacted in turn", "the calculated gap is 0.2 to 0.4 eV narrower than the measured one"]}, "run_times": ["structure search with the learned potential PET-MAD, 3 runs (113 to 160 atoms): 733 to 944 s each on 16 vCPUs (AMD EPYC, Intel Xeon).", "r²SCAN relaxation in our DFT code, 2 runs (158 to 160 atoms): 189 to 280 s each on 16 vCPUs (AMD EPYC, Intel Xeon).", "r²SCAN single point in our DFT code (158 atoms): 353 s on 60 vCPUs (AMD EPYC).", "r²SCAN single point in our DFT code (160 atoms): 185 s on 60 vCPUs (AMD EPYC)."]}